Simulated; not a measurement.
{"formula": "Pb3(PO4)2", "space_group": "C2/c", "property": "spin–orbit splittings at the band edges", "method": {"name": "r²SCAN with spin–orbit coupling", "program": "dft", "known_error": "In our tests on 11 semiconductors with no atom heavier than tellurium, r²SCAN's split-off energies were typically 5% under the measured ones (in Carrier and Wei, arXiv:cond-mat/0403409), while its gaps are usually too narrow, and its spin splittings have had only one test against measurement (Sakano et al., arXiv:1205.3005)."}, "notes": ["The bands, and so the gap, were made self-consistent with spin–orbit coupling, with no atom moved.", "The crystal has an inversion, which with time reversal keeps every level twofold, so no band's spins are split.", "Coordinates of k are in the reciprocal axes of the conventional cell.", "The remaining notes are on the crystal's structure and ground state.", "The gap in r²SCAN+rVV10 is typically 20 to 30% too narrow, by our tests.", "With spin–orbit coupling a gap in r²SCAN+rVV10 is usually too narrow, so it needn't be nearer the real one than the gap without."], "values": {"r²SCAN_gap_without_the_coupling_eV": 4.08, "r²SCAN_gap_with_the_coupling_eV": 3.64, "valence_top_at": "near k = (0.46, 0.46, −0.33)", "conduction_bottom_at": "near k = (0.42, 0, 0.21)", "valence_spin_splitting_meV": 0, "valence_spin_splitting_coefficient_α_eV_Å": 0, "conduction_spin_splitting_meV": 0, "conduction_spin_splitting_coefficient_α_eV_Å": 0}, "structure": {"cell": {"a": 13.748, "b": 5.689, "c": 9.337, "beta": 102.5}, "sites": [["Pb", "4e", 0, 0.2124, 0.25], ["Pb", "8f", 0.1839, 0.3089, 0.6498], ["P", "8f", 0.103, 0.2486, 0.9473], ["O", "8f", 0.011, 0.2288, 0.5814], ["O", "8f", 0.1351, 0.4699, 0.8713], ["O", "8f", 0.1447, 0.2767, 0.1148], ["O", "8f", 0.1465, 0.0289, 0.8876]], "relaxed_in": "r²SCAN+rVV10", "starting_structure": "a measured one from the Crystallography Open Database"}, "ground_state": {"method": "r²SCAN+rVV10", "program": "dft", "energy_above_hull_meV_per_atom": 0, "magnetic_order": "none"}, "notes_on_the_results": {"notes": ["Without the coupling, neither edge is a threefold level that lies clear of the other bands, so no split-off energy is given."]}, "run_times": {"this_property": ["r²SCAN single point (26 atoms, 30 k-points): 16 s on 4 vCPUs (AMD EPYC).", "r²SCAN single point (26 atoms, 120 k-points): 14 s on 16 vCPUs (AMD EPYC).", "r²SCAN single point with band energies, 3 runs (26 atoms, 30 k-points): from 7 s (bands at 15 k-points) to 17 s (bands at 86 k-points) on 16 vCPUs (AMD EPYC), summing to 39 s.", "r²SCAN+SOC single point with band energies (26 atoms, 30 k-points, with a search for the band edges over many further k-points): 24 s on 16 vCPUs (AMD EPYC).", "Together these used 22 vCPU-minutes."]}}